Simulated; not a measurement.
{"subject": "Diffusion of one Pt adatom on Ru(0001) under 1.5% of biaxial compression", "series": ["Adatoms on Ru(0001) under 1.5% of biaxial compression, in which the adatom changes", "Pt adatoms on Ru(0001), under strain, in which the biaxial strain changes"], "substrate": "The cell has Ru₆₄ and one adatom, in 10.62 × 10.62 Å at 60°, and is 21.9 Å high. It was cut from the hcp crystal (a = 2.697 Å in r²SCAN+rVV10, and r²SCAN+rVV10's c/a of 1.577), with close-packed rows along x, and its lowest 32 atoms are held. The clean slab was relaxed in each semilocal method, also from one random shake, which found nothing lower by over 0.02 eV. No other reconstruction was tried, whatever the real face does.", "method": {"r²SCAN+rVV10": "Plane-wave PAW in the DFT code, with a cutoff of 570 eV (the middle of a smooth one), 3 × 3 k-points centred on Γ, Gaussian smearing of 0.15 eV extrapolated to zero, and a dipole correction. Sites and saddles were run without spin, unless a test of each found a lower magnetic state. Each site and saddle is converged to 0.03 eV/Å on DFT's own forces, and each saddle's DFT curvature along its path is negative or nearly zero, unless a doubt says otherwise. Forces had an SCF tolerance of 1e-6 eV an atom, which is looser than the default. Each energy had the default, and the program's search for lower electronic states.", "PBEsol": "Converged in the same way at its own lattice constant (-0.2%), with a cutoff of 420 eV. Its points began at r²SCAN+rVV10's, and it had no search of its own for other sites or paths.", "RPBE": "Converged in the same way at its own lattice constant (+1.4%), with a cutoff of 420 eV. Its points began at r²SCAN+rVV10's, and it had no search of its own for other sites or paths.", "search": "The learned potential PET-MAD-S v1.6.0 and then PET-OMAD-S v1.0.0, corrected to this case's 13 r²SCAN+rVV10 points, proposed the structures. From 6 unlike places it found 2 sites and traced 2 paths between sites, and 4 exchanges with one surface atom, of which DFT followed the lowest if it came within about 0.6 eV of the hops. Every energy here is DFT's, but which sites a saddle joins, and the stability of each point in other directions, rest on that corrected potential. An exchange that DFT didn't follow can still end far below the adatom's lowest site.", "left_out": "The energies have no zero-point or thermal part, and no spin–orbit coupling. The cell is neutral, and the surface has no defects but those named."}, "known_errors": ["No measurement on a strained, capped, alloyed or partly covered metal was compared. Against 87 measured barriers on flat faces, mostly of metals, r²SCAN+rVV10's median error is 26% (0.08 eV), more often too high than too low, which misses our mark of 20%. Between cases that share an adatom or a substrate and differ by over 0.1 eV, it has the right order in 169 of 186 pairs, with a mean error of 47% of the mean difference. The measurements have errors too, and those of different laboratories sometimes differ severalfold. On the 67 that all three have, the median errors are 25% in r²SCAN+rVV10, 26% in PBEsol and 19% in RPBE.", "Against 26 measured adsorption energies of metal atoms, nearly all on metals, r²SCAN+rVV10's median error is 26% (0.53 eV; always guessing the measured median gives 15%), and it binds too strongly in 21. That misses our mark of 10%.", "A harder search from other starts, begun on another potential, was made for 24 random cases of this sort. It changed none of 31 barriers by over 0.03 eV, and 2 more had a value in only one of the searches. Rearranged structures are only met by chance, and it met one over 0.1 eV below the usual search's lowest in 1 of those cases. In one its lowest site was 1.6 eV (20%) higher.", "In 15 random cases on flat metals, two more layers with a finer k-mesh and more vacuum changed barriers by a mean of 0.01 eV (2% of their mean size) and at most 0.03 eV, and adsorption energies by a mean of 0.04 eV (1% or less of their mean size) and at most 0.14 eV. In 1 case the larger cell gave no barrier. In one more the two cells' lowest sites were unlike structures, 2.8 eV apart.", "In 11 random cases on flat metals, a wider cell changed barriers by a mean of 0.01 eV (3% of their mean size) and at most 0.07 eV, and adsorption energies by a mean of 0.04 eV (1% of their mean size) and at most 0.11 eV. In one more the two cells' lowest sites were unlike structures, 1.1 eV apart."], "meanings": "An adsorption energy is from the clean slab and the free atom, and is negative where the atom binds. A barrier for hopping is the highest saddle on the lowest route that was found from the adatom's lowest site to a copy of it, less that site's energy. A structure counts as rearranged, and not as a site, if an atom of the slab has left its place, or if the adatom lies over 2 Å below where it would touch the slab from above (by covalent radii).", "energies_eV": {"barrier for hopping, in the easiest direction": {"r²SCAN+rVV10": 0.242, "PBEsol": 0.234, "RPBE": 0.205}, "adsorption energy": {"r²SCAN+rVV10": -5.511, "PBEsol": -5.76, "RPBE": -4.585}}, "agreement_between_methods": ["The barrier for hopping spans 0.037 eV among these 3 methods, or 16% of their mean size.", "The adsorption energy spans 1.175 eV among these 3 methods, or 22% of their mean size.", "They agree on the sign of each energy that more than one of them gives."], "rates_per_second": {"about": "At 25, 100, 250 and 400 °C, for crossing one copy of that saddle from the site that its barrier counts from, by transition-state theory with no tunnelling or recrossing. Every method takes r²SCAN+rVV10's prefactors, which treat the adatom alone, on a held slab, as a quantum harmonic oscillator. The prefactors haven't been checked against measurements, and an error of 0.1 eV in a barrier changes a rate 49-fold at 25 °C and 5.6-fold at 400 °C.", "hopping, in the easiest direction": {"prefactor": "1.7e12, 1.7e12, 1.7e12, 1.7e12 (from vibrations of 2.0, 2.0 and 4.4 THz at the site, and 2.3 and 4.5 THz across the saddle)", "r²SCAN+rVV10": "1.4e8, 9.0e8, 7.8e9, 2.6e10", "PBEsol": "1.8e8, 1.2e9, 9.3e9, 2.9e10", "RPBE": "5.7e8, 2.8e9, 1.8e10, 4.9e10", "fastest_over_slowest": "4.2, 3.2, 2.3, 1.9"}}, "routes_in_r²SCAN+rVV10": {"barrier for hopping, in the easiest direction": "Routes of this height span the whole plane. On the corrected potential one of them has 2 moves, of 1.5 and 1.5 Å, and advances by (-1.3, -2.3) Å."}, "sites_and_saddles_in_r²SCAN+rVV10": {"lowest site": {"place": "an hcp hollow (above an atom of the second layer)", "nearest_neighbours_A": "3 Ru at 2.53", "height_over_the_clean_slab's_outermost_atom_A": 1.99, "most_displaced_atom_of_the_slab": "Ru, by 0.08 Å", "adatom's_Bader_charge_e": -0.38, "adatom's_Hirshfeld_moment_muB": 0.0, "change_in_the_work_function_eV": -0.29, "atoms_around_the_adatom_A": "Pt 0.00 0.00 0.00; Ru 1.39 -0.80 -1.96; Ru 0.00 1.60 -1.96; Ru -1.39 -0.80 -1.96; Ru 2.67 1.54 -1.99; Ru 0.00 -3.08 -1.99; Ru -2.67 1.54 -1.99; Ru 0.00 0.00 -4.08"}, "saddle of the hop": {"energy_over_the_lowest_site_eV": 0.242, "place": "a bridge", "nearest_neighbours_A": "2 Ru at 2.48, 1 Ru at 2.93", "height_over_the_clean_slab's_outermost_atom_A": 2.05, "most_displaced_atom_of_the_slab": "Ru, by 0.07 Å", "adatom's_Bader_charge_e": -0.38, "adatom's_Hirshfeld_moment_muB": 0.0, "change_in_the_work_function_eV": -0.27, "adatom's_rough_share_of_the_motion_along_the_path": 0.96, "atoms_around_the_adatom_A": "Pt 0.00 0.00 0.00; Ru -0.79 1.15 -2.05; Ru 0.60 -1.26 -2.05; Ru 1.85 1.07 -2.01; Ru -2.08 -1.20 -2.02; Ru 3.22 -1.22 -2.05; Ru 0.55 3.40 -2.05; Ru -3.45 1.09 -2.05; Ru -0.78 -3.53 -2.05"}, "other site 1": {"energy_over_the_lowest_site_eV": 0.15, "place": "an fcc hollow (above no atom of the second layer)", "nearest_neighbours_A": "3 Ru at 2.56", "height_over_the_clean_slab's_outermost_atom_A": 2.07, "most_displaced_atom_of_the_slab": "Ru, by 0.03 Å", "adatom's_Bader_charge_e": -0.37, "adatom's_Hirshfeld_moment_muB": 0.0, "change_in_the_work_function_eV": -0.28, "atoms_around_the_adatom_A": "Pt 0.00 0.00 0.00; Ru 1.33 0.77 -2.04; Ru -0.01 -1.54 -2.04; Ru -1.34 0.77 -2.04; Ru 2.66 -1.54 -2.07; Ru -0.01 3.08 -2.07; Ru -2.67 -1.54 -2.07"}}, "clean_surface": {"work_function_eV": {"r²SCAN+rVV10": 5.23, "PBEsol": 5.25, "RPBE": 4.91}, "top_layer's_d_band_centre_from_the_Fermi_level_eV": {"r²SCAN+rVV10": {"Ru": -1.63}}}, "free_atom": {"moment_muB": {"r²SCAN+rVV10": 2.0, "PBEsol": 2.0, "RPBE": 2.0}, "has_fractional_occupations_in": ["PBEsol"]}, "run_times": ["r²SCAN+rVV10 relaxation of a bulk metal in the DFT code (2 atoms): 12 s on 8 vCPUs (AMD EPYC).", "r²SCAN+rVV10 relaxation of a clean slab (64 atoms): 849 s on 16 vCPUs (AMD EPYC).", "search for sites and paths on the learned potential PET-MAD-S v1.6.0 (65 atoms): 249 s on 8 vCPUs (AMD EPYC).", "r²SCAN+rVV10 single points that steer the search in the DFT code, 3 runs (65 atoms): 151 to 366 s each on 16 vCPUs (AMD EPYC, Intel Xeon).", "search for sites and paths on the learned potential PET-OMAD-S v1.0.0, corrected to the DFT points so far, 2 runs (65 atoms): 112 to 218 s each on 8 vCPUs (AMD EPYC).", "r²SCAN+rVV10 points that settle a minimum, and its search for lower states, in the DFT code, 2 runs (65 atoms): 964 to 2,183 s each on 16 vCPUs (Intel Xeon).", "r²SCAN+rVV10 points that settle a saddle, and its search for lower states, in the DFT code (65 atoms): 1,528 s on 16 vCPUs (Intel Xeon).", "r²SCAN+rVV10 single point of a clean slab, with the search for lower states, in the DFT code (64 atoms): 3,320 s on 16 vCPUs (AMD EPYC 9755).", "r²SCAN+rVV10 states of a free atom in the DFT code (1 atoms): 323 s on 8 vCPUs (AMD EPYC).", "r²SCAN+rVV10 single points for the adatom's vibrations in the DFT code, 2 runs (65 atoms): 412 to 460 s each on 16 vCPUs (AMD EPYC 9755, Intel Xeon).", "PBEsol relaxation of a bulk metal in the DFT code (2 atoms): 8 s on 8 vCPUs (AMD EPYC).", "PBEsol relaxation of a clean slab, 2 runs (64 atoms): 26 to 295 s each on 16 vCPUs (AMD EPYC).", "PBEsol single point of a clean slab, with the search for lower states, in the DFT code (64 atoms): 287 s on 16 vCPUs (AMD EPYC).", "PBEsol states of a free atom in the DFT code (1 atoms): 16 s on 8 vCPUs (AMD EPYC).", "PBEsol points that settle a minimum, and its search for lower states, in the DFT code, 2 runs (65 atoms): 235 to 278 s each on 16 vCPUs (AMD EPYC, Intel Xeon).", "PBEsol points that settle a saddle, and its search for lower states, in the DFT code (65 atoms): 224 s on 16 vCPUs (AMD EPYC).", "RPBE relaxation of a bulk metal in the DFT code (2 atoms): 8 s on 8 vCPUs (AMD EPYC).", "RPBE relaxation of a clean slab, 2 runs (64 atoms): 19 to 280 s each on 16 vCPUs (AMD EPYC).", "RPBE single point of a clean slab, with the search for lower states, in the DFT code (64 atoms): 216 s on 16 vCPUs (AMD EPYC).", "RPBE states of a free atom in the DFT code (1 atoms): 24 s on 8 vCPUs (AMD EPYC).", "RPBE points that settle a minimum, and its search for lower states, in the DFT code, 2 runs (65 atoms): 241 to 639 s each on 16 vCPUs (AMD EPYC, Intel Xeon).", "RPBE points that settle a saddle, and its search for lower states, in the DFT code (65 atoms): 711 s on 16 vCPUs (Intel Xeon)."]}